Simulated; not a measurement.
{"formula": "Cm2GeBr2", "space_group": "P-3m1", "property": "relaxed structure and formation energy", "method": {"name": "r²SCAN+rVV10", "program": "dft", "known_error": "On compounds of Pa to Cm in our tests, with or without rVV10, it missed over 50 measured formation enthalpies by 0.07 to 0.08 eV per atom and 147 volumes by 2.2% on average."}, "notes": ["DFT took every step of the relaxation. No distortion of lower symmetry was looked for, except any that an order of spins or orbitals brings, so the crystal may be unstable against one.", "The values with spin–orbit coupling rest on a further run, with no atom moved and the spins started along c. All the others leave it out. With Pa to Cm we haven't tested the coupling's effect on the formation energy against measurement, and it can differ much between functionals and between programs.", "The hull is built from a list of measured and predicted phases of these elements, in the same method. Most of those were relaxed by a learned potential and then loosely by DFT, which in a few left the potential's cell as it was.", "In our tests the cohesive energies of Th to Cm missed by up to 1 eV per atom.", "The density takes Cm's mass number as 247.", "Our list of phases has no other structure of this formula, so none was compared.", "Nearly all the compounds of Cm from which the hull is built are copies of like elements' compounds, so a missing competing phase is likelier than usual.", "Curium has no stable isotope, so this crystal is radioactive.", "Its gap is called direct or indirect in the zone of the magnetic cell, which is twice as large as the crystal's primitive cell and folds its bands.", "r²SCAN+rVV10 can choose the wrong magnetic order, or give one to a crystal that really has none."], "caution": "Some of these results are doubtful; see the notes after them.", "values": {"formation_energy_eV_per_atom": -1.511, "energy_above_hull_meV_per_atom": 0, "cohesive_energy_eV_per_atom": 4.57, "band_gap_eV": 0.39, "gap_is_direct": true, "least_direct_gap_eV": 0.39, "density_g_per_cm3": 7.95, "volume_Å3_per_atom": 30.33, "magnetic_order": "antiferromagnetic", "kind_of_order_is_decided_in_this_method": true, "net_moment_μB_per_formula_unit": 0.0, "formation_energy_with_spin_orbit_eV_per_atom": -1.487, "band_gap_with_spin_orbit_eV": 0.34, "dimensions_of_bonding": 2, "is_polar": false, "nearest_neighbours_Å": {"Cm–Ge": 2.93, "Cm–Br": 3.01}, "neighbours": {"Cm": "3 Ge at 2.93 Å and 3 Br at 3.01 Å", "Ge": "6 Cm at 2.93 Å [octahedron]", "Br": "3 Cm at 3.01 Å"}, "lowest_mixture_of_other_formulas": [{"formula": "CmBr3", "space_group": "Cmcm", "share_of_atoms": 0.533, "formation_energy_eV_per_atom": -2.057, "structure_is_by_analogy": true}, {"formula": "Cm4Ge3", "space_group": "I-43d", "share_of_atoms": 0.467, "formation_energy_eV_per_atom": -0.813, "structure_is_by_analogy": true}], "energy_above_that_mixture_meV_per_atom": -35}, "structure": {"cell": {"a": 4.222, "c": 9.825}, "sites": [["Cm", "2d", "1/3", "2/3", 0.1654], ["Ge", "1a", 0, 0, 0], ["Br", "2d", "1/3", "2/3", 0.6552]], "relaxed_in": "r²SCAN+rVV10", "before_relaxation": {"source": "a guess, made by putting other elements into another crystal's structure, with its cell estimated from like compounds, by learned potentials and a fit to DFT's volumes", "space_group": "P-3m1", "cell": {"a": 4.213, "c": 10.284}, "sites": [["Cm", "2d", "1/3", "2/3", 0.1587], ["Ge", "1a", 0, 0, 0], ["Br", "2d", "1/3", "2/3", 0.6708]]}}, "notes_on_the_results": {"notes": ["Through its 3 Br, Cm shares corners with 6 Cm (Cm–Br–Cm 89°). That count leaves out Ge.", "The strongest bonds, judged by their lengths, form layers, and the shortest contact between those is Br–Br at 3.90 Å.", "The formation energy is relative to antiferromagnetic distorted double hcp Cm, diamond Ge and solid Br₂.", "The relaxed crystal is itself among the listed phases, one built by analogy with a form of Gd₂GeBr₂.", "Spin–orbit coupling changes the gap by at most a third, and on average narrows the direct gaps by under a third of the least one, so the bands are taken not to be inverted by it.", "In r²SCAN+rVV10, a gap as narrow as this crystal's is often half the real one, or less."]}, "run_times": {"relaxation_and_ground_state": ["r²SCAN+rVV10 single point, 4 runs (5 atoms, spin-polarised): from 42 s (243 k-points, light settings) to 49 s (288 k-points, light settings) on 4 vCPUs (Intel Xeon), summing to 3.1 min.", "r²SCAN+rVV10 single point, 7 runs (10 atoms, 144 k-points, spin-polarised, light settings): 18 to 47 s each on 16 vCPUs (Intel Xeon), summing to 3.2 min.", "r²SCAN+rVV10 relaxation, 3 runs (spin-polarised): from 72 s (5 atoms, 243 k-points, 10 steps) to 2.8 min (10 atoms, 288 k-points, 5 steps) on 16 vCPUs (Intel Xeon), summing to 5.4 min.", "r²SCAN+rVV10 single point with band energies, 3 runs (10 atoms, spin-polarised): from 25 s (40 k-points, bands at 11 k-points) to 80 s (288 k-points, bands at 138 k-points) on 16 vCPUs (Intel Xeon), summing to 2.7 min.", "r²SCAN+rVV10+SOC single point with band energies, 2 runs (10 atoms, 40 k-points): 3.2 min (bands at 11 k-points) and 11 min (with a search for the band edges over many further k-points) on 16 vCPUs (Intel Xeon).", "Together these used 7.1 vCPU-hours."]}}